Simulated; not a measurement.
{"material": "amorphous SiO₂/largely crystalline HfO₂ with an oxide layer of 50% Pb and 50% Sr", "family": "dipole layers between amorphous silica and largely crystalline hafnia", "design": {"dopant": "Sr", "codopant": "Pb", "share": 50}, "added_cations_1e14_per_cm2": {"Pb": 3.63, "Sr": 3.63}, "method": "Learned potentials made this structure. NEP89 quenched the two films, and PET-MAD relaxed them, and then, with every mass set to 25 u, melted the middle of the stack at 5000 K, held it at 3200 K for 4.5 ps, cooled it to 1400 K in 9 ps and then to 100 K, and relaxed it. r²SCAN at 500 eV (PAW, Γ point, dipole correction) then relaxed it for up to 12 steps, towards 0.12 eV/Å. Atoms tagged 0 stayed where the potentials put them, and those tagged 2 moved as one body. The undoped stacks' and crystalline oxides' values were calculated beforehand in the DFT code, with the same PAW files. A threshold shift is the vacuum step of a blank, which is the same stack with a layer of HfO₂, less this stack's.", "check_against_measurements": "This method missed its check: for six elements, differences between mean shifts were 0.32 V off, where 0.25 was allowed and predicting no change gives 0.44. That supports a large change's direction, and not its size. The other quantities are unchecked. No measured shift was compared for Pb. Measured with Sr alone, in other stacks: the most negative of five caps of unknown dose (Kirsch et al., Applied Physics Letters, 2008), whose shifts were 0.25 to 0.6 V in size (Sivasubramani et al., VLSI Symposium 2007).", "limits": "There is no silicon channel, gate metal or fixed charge, and the layer was put at the interface by hand. The potentials have no explicit long-range electrostatics. PET-MAD's energies favour large dipoles more than r²SCAN's do, so it probably exaggerates differences between layers. The slab's free faces can set its gap. The melt's height is fixed by an assumed volume for each oxide, which the added thickness mostly repeats.", "note": "This is one small glass. Its step scatters from glass to glass by 0.6 to 1.2 V, depending on the layer, so only the mean of many is a prediction. A state's shares are as the DFT code divides it among the atoms, and another division would give other shares.", "zero_of_the_shifts": "The blank only adds HfO₂ to HfO₂, which should shift nothing, yet its vacuum step lies 0.26 ± 0.05 V from that of the stack with no layer, for an unknown cause. So the zero of these shifts is unsure by about that much, and those from the blank were mostly more negative than the measured ones.", "threshold_shift_of_all_cells_V": {"mean": -1.064, "standard_error": 0.081, "cells": 126, "mean_from_the_stack_with_no_layer": -0.791}, "r2SCAN": {"vacuum_step_hafnia_less_silica_eV": 1.058, "slab_gap_eV": 2.199, "highest_filled_state_shares": {"O": 0.75, "Si": 0.0, "Hf": 0.04, "Sr": 0.0, "Pb": 0.2}, "lowest_empty_state_shares": {"O": 0.42, "Si": 0.06, "Hf": 0.0, "Sr": 0.0, "Pb": 0.51}, "threshold_shift_V": -2.651, "largest_force_left_eV_per_angstrom": 0.095, "dopants": {"Pb": {"effective_coordination_number": 3.08, "oxygen_bond_angstrom": 2.296, "share_of_its_oxygens_on_Si": 0.29, "share_of_its_oxygens_on_Hf": 0.71}, "Sr": {"effective_coordination_number": 5.44, "oxygen_bond_angstrom": 2.492, "share_of_its_oxygens_on_Si": 0.35, "share_of_its_oxygens_on_Hf": 0.7}}, "Si_O_Si_bridges": 46, "oxygens_on_one_Si": 5, "O_O_bonds": 0}, "structure_from_the_learned_potentials": {"cell_angstrom": [10.5, 10.5, 30.0], "elements": "O O O Si O O Si O O Si Si Si O O Si Si O Si O Si O Si Si Si O O Si O Si O O O Si Si O O Si O O Si O O Si O O O O O O O O O O Si O Si Si O O Si O O O O O O O O Si O O O O O O O Hf Hf Hf Hf Hf Hf O Hf O Hf O O O O Hf O Hf O O O Hf O O Hf O O O O O O Hf Hf O O O O Hf Hf O O O O O O O O O O Hf O O O O O Hf Hf Hf Hf O Hf O Hf O O O O O Hf Sr Sr O Sr O Pb O Pb O Pb O O Sr O O Pb", "tags": "1001000010000011101111011111001000101000010000101111001100011000011101012112222121111112122211222211221111112121212121112122212122112222121212211111111111111111", "positions_angstrom": [[9.553, 10.131, 13.908], [1.394, 6.51, 7.732], [8.62, 4.161, 5.474], [10.003, 7.06, 11.357], [8.257, 10.079, 9.014], [5.277, 7.773, 5.946], [3.845, 8.242, 6.514], [9.301, 0.424, 6.913], [5.11, 8.588, 10.233], [4.896, 7.31, 9.225], [1.675, 0.043, 9.1], [8.517, 4.153, 8.602], [9.757, 8.275, 7.646], [2.667, 0.768, 8.063], [8.311, 10.08, 10.683], [7.108, 2.35, 11.308], [5.83, 2.117, 12.292], [6.628, 7.547, 6.8], [4.245, 6.4, 10.471], [2.664, 9.994, 12.012], [4.098, 2.108, 10.278], [7.289, 7.702, 12.324], [4.367, 3.67, 6.517], [4.489, 7.798, 11.508], [9.857, 9.837, 11.198], [3.211, 2.971, 12.485], [8.269, 5.008, 11.512], [0.16, 7.88, 12.592], [2.022, 5.938, 6.349], [6.277, 7.185, 8.367], [7.241, 9.345, 11.707], [3.202, 4.806, 6.383], [3.911, 0.792, 7.052], [8.727, 9.536, 7.564], [6.505, 2.712, 9.835], [3.847, 7.892, 8.118], [10.403, 9.522, 12.721], [3.892, 2.138, 6.094], [4.679, 3.568, 8.106], [0.535, 7.675, 8.452], [0.061, 2.708, 6.643], [9.829, 5.483, 11.897], [7.195, 4.681, 6.145], [7.486, 8.92, 6.732], [1.434, 8.998, 8.696], [0.747, 5.16, 5.632], [7.793, 7.882, 13.846], [3.81, 9.864, 6.272], [0.309, 7.032, 9.955], [8.057, 1.103, 11.146], [5.572, 7.639, 12.639], [3.909, 0.422, 12.461], [7.202, 4.192, 7.683], [10.064, 4.243, 6.294], [7.178, 5.919, 12.24], [3.002, 4.017, 13.872], [5.148, 2.332, 9.035], [7.341, 6.294, 6.084], [0.371, 0.977, 8.899], [4.275, 1.9, 11.898], [2.23, 0.065, 10.585], [2.702, 7.331, 5.76], [9.688, 4.899, 7.745], [8.979, 2.593, 8.719], [5.714, 4.137, 5.667], [1.88, 3.423, 14.867], [4.46, 4.268, 14.413], [8.235, 5.003, 9.909], [9.943, 1.676, 7.767], [2.246, 5.221, 12.995], [5.21, 1.019, 8.048], [3.099, 8.426, 11.995], [10.017, 0.886, 24.526], [2.386, 7.216, 19.494], [8.625, 1.859, 18.651], [1.268, 3.279, 22.51], [3.02, 4.696, 22.991], [1.268, 2.034, 24.098], [8.274, 7.278, 24.101], [8.622, 2.902, 16.712], [6.52, 4.697, 22.99], [1.205, 3.167, 20.464], [3.0, 1.901, 20.535], [8.413, 8.481, 20.33], [8.12, 4.225, 18.527], [10.068, 0.605, 19.24], [10.368, 4.256, 16.696], [8.279, 8.528, 22.518], [10.065, 9.834, 20.906], [1.27, 5.807, 22.71], [10.021, 9.942, 23.004], [1.271, 8.528, 22.517], [8.286, 3.096, 20.347], [7.689, 7.028, 19.25], [10.024, 8.574, 24.48], [3.019, 8.576, 24.474], [8.269, 2.031, 24.096], [3.018, 3.329, 24.466], [8.244, 4.06, 15.115], [6.476, 5.509, 18.86], [10.018, 3.327, 24.471], [4.769, 0.558, 22.707], [7.117, 1.632, 16.306], [10.284, 1.673, 16.432], [6.477, 9.32, 20.728], [1.316, 4.461, 18.912], [3.186, 5.415, 19.034], [3.033, 0.663, 18.874], [4.771, 5.811, 22.702], [8.711, 9.643, 18.743], [6.517, 3.328, 24.462], [2.992, 4.496, 20.86], [3.017, 9.944, 23.0], [4.658, 8.524, 20.263], [3.024, 6.134, 24.519], [6.624, 4.454, 20.834], [8.271, 0.554, 22.711], [4.394, 9.609, 18.66], [9.967, 4.437, 20.83], [2.687, 1.357, 16.879], [3.019, 0.888, 24.522], [10.125, 7.353, 20.392], [1.267, 0.556, 22.713], [4.767, 3.284, 22.507], [6.519, 9.945, 22.999], [6.644, 1.869, 20.51], [6.521, 6.134, 24.518], [4.852, 4.194, 18.964], [8.275, 3.279, 22.509], [8.272, 5.807, 22.707], [1.505, 3.231, 17.071], [4.906, 2.836, 20.416], [4.768, 2.034, 24.092], [4.772, 7.28, 24.097], [10.02, 6.132, 24.523], [10.021, 4.694, 22.995], [1.223, 9.85, 18.743], [1.271, 7.279, 24.102], [4.889, 6.702, 19.541], [6.522, 8.576, 24.471], [1.154, 1.954, 18.77], [4.77, 8.533, 22.515], [6.517, 0.888, 24.52], [1.231, 8.527, 20.362], [4.965, 3.166, 16.627], [6.629, 0.372, 18.435], [10.028, 1.922, 20.772], [10.369, 4.897, 14.449], [4.695, 1.732, 18.654], [1.083, 10.499, 16.051], [3.0, 4.573, 17.158], [7.426, 10.221, 14.342], [8.037, 3.486, 11.972], [9.913, 5.862, 18.599], [2.994, 9.628, 20.878], [1.404, 10.131, 12.987], [6.474, 5.658, 14.7], [6.125, 5.439, 16.97], [8.495, 7.51, 11.064], [2.302, 4.659, 10.933]]}, "structure_after_r2SCAN": {"cell_angstrom": [10.5, 10.5, 30.0], "elements": "O O O Si O O Si O O Si Si Si O O Si Si O Si O Si O Si Si Si O O Si O Si O O O Si Si O O Si O O Si O O Si O O O O O O O O O O Si O Si Si O O Si O O O O O O O O Si O O O O O O O Hf Hf Hf Hf Hf Hf O Hf O Hf O O O O Hf O Hf O O O Hf O O Hf O O O O O O Hf Hf O O O O Hf Hf O O O O O O O O O O Hf O O O O O Hf Hf Hf Hf O Hf O Hf O O O O O Hf Sr Sr O Sr O Pb O Pb O Pb O O Sr O O Pb", "tags": "1001000010000011101111011111001000101000010000101111001100011000011101012112222121111112122211222211221111112121212121112122212122112222121212211111111111111111", "positions_angstrom": [[9.541, 10.213, 13.956], [1.394, 6.51, 7.732], [8.62, 4.161, 5.474], [9.993, 7.112, 11.354], [8.257, 10.079, 9.014], [5.277, 7.773, 5.946], [3.845, 8.242, 6.514], [9.301, 0.424, 6.913], [5.096, 8.605, 10.208], [4.896, 7.31, 9.225], [1.675, 0.043, 9.1], [8.517, 4.153, 8.602], [9.757, 8.275, 7.646], [2.667, 0.768, 8.063], [8.309, 10.098, 10.689], [7.098, 2.37, 11.298], [5.817, 2.131, 12.266], [6.628, 7.547, 6.8], [4.267, 6.416, 10.48], [2.636, 10.032, 12.025], [4.094, 2.104, 10.258], [7.325, 7.753, 12.255], [4.367, 3.67, 6.517], [4.516, 7.846, 11.525], [9.847, 9.892, 11.233], [3.253, 3.112, 12.425], [8.255, 5.042, 11.5], [0.166, 7.928, 12.584], [2.022, 5.938, 6.349], [6.277, 7.185, 8.367], [7.207, 9.352, 11.624], [3.202, 4.806, 6.383], [3.911, 0.792, 7.052], [8.727, 9.536, 7.564], [6.505, 2.737, 9.814], [3.847, 7.892, 8.118], [10.363, 9.572, 12.773], [3.892, 2.138, 6.094], [4.679, 3.568, 8.106], [0.535, 7.675, 8.452], [0.061, 2.708, 6.643], [9.794, 5.544, 11.919], [7.195, 4.681, 6.145], [7.486, 8.92, 6.732], [1.434, 8.998, 8.696], [0.747, 5.16, 5.632], [8.005, 7.754, 13.689], [3.81, 9.864, 6.272], [0.342, 7.038, 9.96], [8.048, 1.133, 11.117], [5.601, 7.717, 12.654], [3.844, 0.508, 12.472], [7.202, 4.192, 7.683], [10.064, 4.243, 6.294], [7.089, 5.972, 12.041], [3.116, 4.191, 13.802], [5.148, 2.332, 9.035], [7.341, 6.294, 6.084], [0.371, 0.977, 8.899], [4.254, 1.96, 11.887], [2.215, 0.082, 10.581], [2.702, 7.331, 5.76], [9.688, 4.899, 7.745], [8.979, 2.593, 8.719], [5.714, 4.137, 5.667], [1.976, 3.634, 14.781], [4.596, 4.397, 14.294], [8.296, 5.006, 9.896], [9.943, 1.676, 7.767], [2.394, 5.425, 12.932], [5.21, 1.019, 8.048], [3.121, 8.48, 11.992], [10.305, 1.257, 24.371], [2.489, 7.471, 19.227], [8.763, 2.146, 18.54], [1.556, 3.65, 22.356], [3.308, 5.068, 22.837], [1.556, 2.405, 23.943], [8.562, 7.65, 23.946], [8.919, 3.169, 16.673], [6.808, 5.069, 22.836], [1.51, 3.45, 20.336], [3.316, 2.207, 20.464], [8.711, 8.832, 20.202], [8.291, 4.5, 18.34], [10.329, 0.957, 18.978], [10.587, 4.362, 16.596], [8.567, 8.899, 22.364], [10.381, 10.202, 20.704], [1.558, 6.178, 22.556], [10.309, 10.314, 22.849], [1.559, 8.9, 22.363], [8.515, 3.415, 20.222], [7.946, 7.351, 19.181], [10.312, 8.946, 24.326], [3.307, 8.948, 24.319], [8.557, 2.403, 23.941], [3.305, 3.7, 24.312], [8.401, 4.298, 15.092], [6.714, 5.863, 18.73], [10.306, 3.699, 24.317], [5.056, 0.93, 22.553], [7.485, 1.717, 16.07], [10.522, 1.72, 16.657], [6.777, 9.682, 20.568], [1.607, 4.688, 18.75], [3.43, 5.73, 18.858], [3.349, 0.948, 18.81], [5.059, 6.182, 22.548], [8.999, 9.941, 18.57], [6.805, 3.699, 24.307], [3.269, 4.843, 20.696], [3.305, 10.316, 22.846], [4.982, 8.846, 20.157], [3.312, 6.505, 24.365], [6.89, 4.804, 20.677], [8.559, 0.926, 22.557], [4.708, 9.891, 18.526], [10.23, 4.802, 20.632], [2.979, 1.597, 16.742], [3.307, 1.26, 24.368], [10.392, 7.691, 20.326], [1.555, 0.928, 22.558], [5.054, 3.656, 22.353], [6.807, 10.317, 22.845], [6.886, 2.202, 20.427], [6.809, 6.506, 24.364], [5.111, 4.515, 18.811], [8.563, 3.65, 22.355], [8.56, 6.179, 22.553], [1.801, 3.438, 16.964], [5.167, 3.194, 20.3], [5.056, 2.405, 23.937], [5.06, 7.652, 23.943], [10.308, 6.504, 24.369], [10.309, 5.065, 22.841], [1.51, 10.133, 18.52], [1.559, 7.651, 23.948], [5.094, 7.026, 19.435], [6.81, 8.948, 24.317], [1.548, 2.2, 18.698], [5.058, 8.904, 22.361], [6.805, 1.259, 24.366], [1.502, 8.858, 20.198], [5.239, 3.486, 16.553], [6.876, 0.636, 18.397], [10.29, 2.28, 20.538], [10.477, 5.342, 14.482], [4.97, 2.044, 18.526], [1.417, 10.618, 16.087], [3.25, 4.815, 16.978], [7.455, 10.575, 14.593], [8.007, 3.523, 11.954], [10.213, 6.138, 18.67], [3.279, 9.948, 20.681], [1.38, 10.166, 12.993], [6.587, 5.889, 14.612], [6.259, 5.86, 16.862], [8.52, 7.562, 10.955], [2.343, 4.802, 10.902]]}, "run_times": ["melt and quench of 2 cells with the learned potential PET-MAD, 64 runs (160 atoms): 3,573 to 6,079 s each on 4 vCPUs (AMD EPYC, Intel Xeon).", "r²SCAN relaxation, 128 runs (160 atoms): 104 to 586 s each on 16 vCPUs (AMD EPYC, Intel Xeon).", "HSE06 single point, 4 runs (160 atoms): 405 to 635 s each on 16 vCPUs (AMD EPYC)."]}